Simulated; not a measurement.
{"formula": "Ba2B10O17", "space_group": "P-1", "property": "the band gap in the modified Becke–Johnson potential, a semilocal stand-in for a hybrid", "method": {"name": "the mBJ potential, starting from the crystal as relaxed in r²SCAN", "program": "VASP 6.6.1", "run_in": "mBJ", "in_general": "Tran and Blaha's potential (2009) is made for gaps. It is self-consistent on the ground state's structure and magnetic order, without spin–orbit coupling. In our tests against measured gaps, it erred by 0.2 eV without bias for 29 common s–p semiconductors, where r²SCAN was 0.55 too low. mBJ averaged 0.7 too low for wide-gap insulators, 0.4 for empty d shells and 1.3 for copper(I). Open d shells can be far off. VASP gives the potential and its levels, and our own scripts find the band edges.", "caveats": ["The authors of mBJ fitted its two parameters to the measured band gaps of 23 solids, and this crystal may have been among them."]}, "values": {"band_gap_in_mBJ_in_eV": 8.27, "excess_of_the_least_direct_gap_over_the_band_gap_in_mBJ_in_eV": 0.04}, "structure": {"cell": {"a": 6.732, "b": 9.926, "c": 10.116, "alpha": 76.09, "beta": 82.74, "gamma": 72.88}, "sites": [["Ba", "2i", 0.2279, 0.4775, 0.2097], ["Ba", "2i", 0.2477, 0.0219, 0.278], ["B", "2i", 0.0142, 0.7686, 0.4742], ["B", "2i", 0.1356, 0.2497, 0.9798], ["B", "2i", 0.2164, 0.7069, 0.8839], ["B", "2i", 0.2365, 0.5045, 0.5308], ["B", "2i", 0.247, 0.1071, 0.6979], ["B", "2i", 0.2698, 0.9905, 0.9532], ["B", "2i", 0.2727, 0.7991, 0.6299], ["B", "2i", 0.3008, 0.3894, 0.7828], ["B", "2i", 0.3577, 0.2436, 0.4765], ["B", "2i", 0.5038, 0.729, 0.0108], ["O", "2i", 0.0509, 0.1337, 0.6602], ["O", "2i", 0.0706, 0.6654, 0.9774], ["O", "2i", 0.1343, 0.0976, 0.0087], ["O", "2i", 0.121, 0.6242, 0.4482], ["O", "2i", 0.1603, 0.3117, 0.8327], ["O", "2i", 0.1564, 0.7767, 0.7538], ["O", "2i", 0.1668, 0.2311, 0.4301], ["O", "2i", 0.1674, 0.8293, 0.5153], ["O", "2i", 0.2491, 0.498, 0.6675], ["O", "2i", 0.2949, 0.2629, 0.0552], ["O", "2i", 0.3216, 0.0087, 0.8155], ["O", "2i", 0.3642, 0.8659, 0.0396], ["O", "2i", 0.3462, 0.3953, 0.4693], ["O", "2i", 0.3976, 0.1577, 0.6145], ["O", "2i", 0.4157, 0.6702, 0.9194], ["O", "2i", 0.4742, 0.8022, 0.6258], ["O", "2i", 0.469, 0.374, 0.8519]], "relaxed_in": "r²SCAN", "starting_structure": "a measured one from the Crystallography Open Database"}, "notes_on_the_results": {"notes": ["Band gap in mBJ, by VASP, on the structure that r²SCAN gave: 8.27 eV, indirect, from the zone-boundary point k = (0.5, 0, 0) to a point near k = (0.11, 0, 0.17). The least direct gap is 8.31 eV, at a point near k = (0.23, 0.01, 0.14). Here k is in the reciprocal axes of the conventional cell.", "The potential's strength c, which follows from the cell's mean of |∇ρ|/ρ, is 1.44. Becke and Johnson's own potential has c = 1.", "Band gap in r²SCAN itself, by our DFT code in the ground state: 6.47 eV, indirect, from the zone-boundary point k = (0.5, 0, 0) to Γ."]}, "run_times": {"this_calculation": ["VASP, mBJ ground state and band-edge search (58 atoms, 18 k-points): 57 min on 16 vCPUs (AMD EPYC)."]}}